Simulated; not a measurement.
{"formula": "Co2NiIr3", "space_group": "Cmmm", "property": "relaxed structure and formation energy", "method": {"name": "r²SCAN", "program": "our DFT code", "known_error": "On magnetic metals in our tests, it missed measured formation enthalpies by 0.08 eV per atom and volumes by 2% on average. Its competing phases and elements may have used any of our builds. Put on one zero, their energies agreed within 0.13 meV per atom in nine of ten, but about one magnetic run in fifty ended in another state."}, "notes": ["A learned potential took the relaxation's first steps, and DFT finished it. No distortion of lower symmetry was looked for, except any that an order of spins or orbitals brings, so the crystal may be unstable against one.", "The values with spin–orbit coupling rest on a further run, with no atom moved and the spins started along c. All the others leave it out. In our tests on six compounds, our DFT code and VASP differed by 0.01 eV per atom on average in the coupling's effect on the formation energy.", "The hull is built from a list of measured and predicted phases of these elements, in the same method. Most of those were relaxed by a learned potential and then loosely by DFT, which in a few left the potential's cell as it was.", "In our tests the cohesive energies of 22 transition metals missed by 0.4 eV per atom on average, and a compound carries its elements' errors in proportion.", "The states at the Fermi level are averaged over about 0.1 eV.", "A label such as Co1 counts that element's sites, in the structure's order.", "The formation energy is relative to ferromagnetic fcc Co (lower in r²SCAN than its usual form), ferromagnetic fcc Ni and fcc Ir.", "Our list of phases has no other structure of this formula, so none was compared.", "r²SCAN puts the magnetic metals Cr, Fe and Co too low in energy beside many of their compounds, so one that has been made can seem unstable, most of all where that element is among its competing phases. In our tests, the formation energies of CoSb, Co₂P, Zr₂Co, HfCo₂, FeGe, FeSi and Cr₃Si lay about 0.1 to 0.2 eV per atom above measured ones, but those of Pt's alloys with Cr or Fe (CrPt₃, FePt, FePt₃ and Fe₃Pt) lay about as far below.", "r²SCAN can give a metal moments that are too large, or that the real one lacks, and can choose the wrong order."], "values": {"formation_energy_eV_per_atom": 0.062, "energy_above_hull_meV_per_atom": 74, "cohesive_energy_eV_per_atom": 5.85, "band_gap_eV": 0.0, "states_at_fermi_level_per_eV_per_atom": 0.91, "unenhanced_sommerfeld_coefficient_mJ_per_K2_per_mol_of_atoms": 2.13, "density_g_per_cm3": 16.57, "volume_Å3_per_atom": 12.58, "magnetic_order": "ferrimagnetic", "kind_of_order_is_decided_in_this_method": true, "net_moment_μB_per_formula_unit": 0.86, "formation_energy_with_spin_orbit_eV_per_atom": 0.05, "band_gap_with_spin_orbit_eV": 0.0, "states_at_fermi_level_with_spin_orbit_per_eV_per_atom": 0.96, "dimensions_of_bonding": 3, "is_polar": false, "nearest_neighbours_Å": {"Ni–Ir": 2.57, "Co–Ir": 2.58}, "neighbours": {"Co1": "8 Ir (4 at 2.58 and 4 at 2.59 Å) and 4 Co at 2.66 Å [cuboctahedron]", "Co2": "8 Ir at 2.59 Å and 4 Ni at 2.65 Å [cuboctahedron]", "Co3": "8 Ir at 2.58 Å and 4 Co (2 at 2.66 and 2 at 2.68 Å) [cuboctahedron]", "Ni": "8 Ir (2 at 2.57, 4 at 2.58 and 2 at 2.59 Å), 2 Co at 2.65 Å and 2 Ni at 2.70 Å [cuboctahedron]", "Ir1": "2 Ni at 2.57 Å, 6 Co (4 at 2.58 and 2 at 2.59 Å) and 4 Ir at 2.68 Å [cuboctahedron]", "Ir2": "5 Co (3 at 2.58 and 2 at 2.59 Å), 3 Ni (2 at 2.58 and 1 at 2.59 Å) and 4 Ir (2 at 2.66 and 2 at 2.68 Å) [cuboctahedron]"}, "lowest_mixture_of_other_formulas": [{"formula": "Co3Ni", "space_group": "P6_3/mmc", "share_of_atoms": 0.444, "formation_energy_eV_per_atom": -0.021, "structure_is_from": "the Materials Project"}, {"formula": "Ir", "share_of_atoms": 0.444}, {"formula": "NiIr", "space_group": "I4_1/amd", "share_of_atoms": 0.111, "formation_energy_eV_per_atom": -0.021, "structure_is_from": "Alexandria"}], "energy_above_that_mixture_meV_per_atom": 74}, "structure": {"cell": {"a": 3.775, "b": 11.333, "c": 7.058}, "sites": [["Co", "2a", 0, 0, 0], ["Co", "2d", 0, 0, 0.5], ["Co", "4i", 0, 0.334, 0], ["Ni", "4j", 0, 0.3354, 0.5], ["Ir", "4l", 0, 0.5, 0.2497], ["Ir", "8n", 0, 0.1675, 0.25]], "relaxed_in": "r²SCAN", "before_relaxation": {"source": "a calculated one from the Alexandria database", "space_group": "Cmmm", "cell": {"a": 3.754, "b": 11.271, "c": 7.219}, "sites": [["Co", "2a", 0, 0, 0], ["Co", "2d", 0, 0, 0.5], ["Co", "4i", 0, 0.3343, 0], ["Ni", "4j", 0, 0.3355, 0.5], ["Ir", "4l", 0, 0.5, 0.247], ["Ir", "8n", 0, 0.1665, 0.2471]]}}, "run_times": {"relaxation_and_ground_state": ["The learned potential PET-OMat, first guess at the structure, which DFT may not use (12 atoms): 10 s on 4 vCPUs (AMD EPYC).", "Our DFT code, r²SCAN single point (12 atoms, 72 k-points, spin-polarised): 2.8 min on 4 vCPUs (AMD EPYC).", "Our DFT code, r²SCAN relaxation, 2 runs (12 atoms, 240 k-points, spin-polarised): 30 s (6 steps) and 37 s (5 steps) on 16 vCPUs (Intel Xeon).", "Our DFT code, r²SCAN single point (12 atoms, 288 k-points, light settings): 17 s on 4 vCPUs (Intel Xeon).", "Our DFT code, r²SCAN single point, 25 runs (spin-polarised): from 7 s (12 atoms, 324 k-points, light settings) to 3.1 min (24 atoms, 162 k-points, light settings) on 16 vCPUs, summing to 15 min.", "Our DFT code, r²SCAN single point with band energies (12 atoms, 540 k-points, bands at 244 k-points, spin-polarised): 59 s on 16 vCPUs (Intel Xeon).", "Our DFT code, r²SCAN single point with density of states (12 atoms, 144 k-points, 1,152-point k-mesh for the density of states, spin-polarised): 17 s on 16 vCPUs (AMD EPYC).", "Our DFT code, r²SCAN+SOC single point with density of states (12 atoms, 144 k-points, 1,152-point k-mesh for the density of states): 2.7 min on 16 vCPUs (Intel Xeon).", "Together these used 5.5 vCPU-hours."]}}